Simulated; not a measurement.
{"film": "Mo", "face": "Mo(110)", "precursor": "Mo(N(CH3)2)4", "co_reactants": ["NH3", "H2"], "about": "A calculated cycle of thermal atomic layer deposition (ALD), in growth on one face of the film itself, so it says nothing of nucleation on another material. Its values are calculated, and use a measurement only where they say so. The precursor and the process may never have been tried, and volatility wasn't calculated. * marks an adsorbed species, (g) a gas and (s) a solid. Formulas show which atoms are joined, and no multiple bonds.", "caveat": "In rev-vdW-DF2's tests of this slab with Cl, CO and an adatom, a finer k-mesh than the energies' moved an energy of adsorption by up to 0.03 eV (1.5%), a wider cell (where the site was the same) by 0.02 eV (0.8%), and more held layers by 0.02 eV (0.9%), where the percentages are of those energies' mean size.", "series": ["Thermal ALD on Mo(110) with NH3 and then H2, in which the metal's precursor changes", "Thermal ALD on Mo(110) from Mo(N(CH3)2)4, in which the co-reactant changes", "Thermal ALD from Mo(N(CH3)2)4 and NH3 and then H2, in which the film or its face changes"], "conditions": "Mo(N(CH3)2)4 at 10 Pa for 2 s, then NH3 at 100 Pa for 10 s, then H2 at 100 Pa for 10 s, each followed by 5 s in vacuum.", "method": {"slab": "The slab was cut from the crystal at rev-vdW-DF2's lattice (a = 3.149 Å), and is 6.7 Å thick, with its lowest 50% of atoms held.", "dft": "Plane-wave PAW DFT in our DFT code. Each adsorbed fragment and each step was calculated alone on a slab about 11 to 14 Å wide. Learned potentials proposed poses and paths, and rev-vdW-DF2 gave the structures and the adsorbates' harmonic vibrations. r²SCAN+rVV10, optB88-vdW and RPBE are single points on those. optB88-vdW is close kin to rev-vdW-DF2, so their agreement shows little. RPBE has no dispersion, and can leave a molecule unbound on those structures, which acts as a false barrier to its landing, so its kinetics means little for bulky precursors.", "network": "The steps were listed by rule: the loss of each ligand, the scissions of small fragments, chosen transfers of H and of ligands, and the ways to volatile products. A step outside that list may be faster. A metal complex or silane that any of our cycles doses is taken only in the pose in which it lands, even where a step makes it on the face. Some have a form that is lower by 0.2 to about 2 eV, so such a step can be far too slow. A larger ligand breaks down only by the one or two routes that a rough search with the learned potential PET-MAD found easiest, and takes H in one order. That choice matters: for one Ru precursor, adding other cycles' carbon fragments cut the growth 7 to 600 times, and the precursor's own deposition thousands of times.", "rates": "Harmonic transition-state theory, on the adsorbates' own modes less a saddle's lowest, with those under 50 cm⁻¹ raised to that, and ideal gases with their full entropy. There's no tunnelling, and equivalent paths count once. Diffusion and a molecule's landing in its adsorbed state are assumed to have no barrier. An atom joins or leaves a solid, with no barrier, as a bare adatom. On a flat face a lone one usually lies well above the solid, so the last ligand may leave more easily at a real step or island. A metal atom can also do so with one of the face's O, as at a kink, and in a further run with one halogen. Either can give etching, which may or may not be real. Where DFT's layers of a compound film's own elements, or of Al or Zn, gather into islands, atoms also pass straight between those and the solids, which can speed etching as well as growth, though a step's values are a lone adatom's. Other atoms first have to leave theirs.", "simulation": "Our own mean-field rate equations, with 15 sites a nm² and nothing fitted to measurements, ran from the clean face for up to 100 cycles. Residues can go on building up for thousands, so even a growth that isn't marked as still changing may later fall, or stop. By-products never return, one with a metal, Si or B but no C or H leaves no faster than its vapour pressure in that functional allows (where it isn't also a reactant, and the calculated solids and 100 Pa of O2 can make it up; RPBE's is often many powers of ten above the others', and can give false etching), and the face keeps its structure. In a cycle, residues stay on top and block the face, and a solid that their chemical potentials favour is only noted. The precursor was also run by itself, on the steps that all its cycles on this face share, and once more with its metal's carbides, nitrides, oxides and phosphides free to grow and one atomic layer of the film within reach. Any carbon of its own can also become graphite, with no barrier, in a third such run, and in no other. In those three its own O, and its N except on a nitride, are crowded as its other fragments are. No other solid has a surface of its own, so the model can miss the growth of an oxide that ends a real window. The cycles ended sooner only where they repeated exactly, or were very slow to integrate. Any others are marked as still changing if their deposit varied by over 5% plus 0.005 atoms a nm² in the last 30, unless they swing. A swing's mean can depend on the time steps. Bare foreign adatoms that are under 1e-20 a site name no solid, unless the face also holds islands of them, or bare carbon chains.", "crowding": "A fragment's binding weakens as in DFT's layers of it, or of one with the same two or more atoms other than H, and steeply beyond the densest, which a small cell can make too sharp for a large ligand. Any other, and NH3, is raised by the layer's spreading pressure times its van der Waals footprint, and if it's volatile by at most its binding. Any attraction in DFT's layers is left out, unless single atoms gather into islands. A gas with a calculated vapour pressure counts as volatile above 1e-4 Pa, a sharp switch that can itself start or stop the growth. Only this cycle's own layers lend their curves, so another cycle on this face may crowd the same fragment differently. A molecule that may lie on top of the layer takes almost no room, so one that evaporates slowly can pile up past a layer. A metal complex's saddle is raised as its reactants are, and any other by the mean of its two sides. There are no hydrogen bonds between unlike species, so NH3 and H2O are hindered too much. In 5678 of our rev-vdW-DF2 calculations of a fragment or a saddle in a layer of another, made after this rule was chosen, the mean rise was 0.52 eV, and 0.80 eV by this rule, whose mean error was 0.50 eV (77% of the rises' mean size). 40% of those layers were of O, CO, Cl or F, and 75% on pure metals. A full layer can jam, since a step's products need their whole size in it, which can give a false lack of growth. Growth can be very sensitive to those sizes: making one residue 7% smaller cut one cycle's a hundredfold, and giving fragments that differ only in H their own sizes, in place of one, moved some onsets by over 200 K, in several functionals alike. The model also assumes that H crowds only H, that bare metal atoms crowd only each other, that a co-reactant's own O, N, halogen, Si, B, Al or Zn species crowd only each other (but for O beside a halide or oxide precursor), and that all the rest crowd each other. In DFT's layers those groups do crowd each other. The assumption stands in for a real layer's defects and for reactions on top of it, so the groups' amounts can add up to more than a real face holds. One further run has a single group. Where a layer was calculated in two cells, and its lone fragment binds more strongly in the wider one than in the narrower, that gain is left out, as is any smaller repulsion."}, "checks_against_measurements": ["This model missed our pass mark against published processes (70% of each outcome right, and temperatures within 50 K, better than guessing their median and 75% in order). So did an earlier version, whose cases guided its changes. It ran at its own doses, on flat faces, and is fitted to no case, but wasn't built blind to any. Growth counted, self-limited or not, at any temperature that the paper tried, unless one foreign solid stayed favoured. The figures are rev-vdW-DF2's. Its new cases are too few for a pass. Of 6 processes that grew the metal, it grew it in 3, but all of those are just old cases with one more dose. In 6 that grew an oxide or a nitride, it grew no metal, but nothing else either. For 7 precursors, its temperatures of decomposition were a mean 219 K from the published ones (42% of the absolute temperature; +162 K with its sign), or 120 K (23%; +40 K) if their carbon can become graphite, against 85 K for guessing their median. Many of the published ones are only upper bounds, and one is disputed. On the old cases, which are no test of the changes, it grew the metal in 19 of the 24 that did (RPBE in 4, and rev-vdW-DF2 in 2 if every adsorbate crowds every other), and wrongly in 3 of the 11 that didn't. It was off by 78 K (16%; +58 K) in 18 lowest reported temperatures of growth, against 47 K for guessing, and by 267 K (50%; +255 K) in 8 of decomposition, or 126 K (24%; +37 K) with graphite, against 86 K. Temperatures outside 50 to 650 °C count as those ends, and without graphite 9 of the 15 precursors didn't decompose below 650 °C. Most of the processes that grew the metal burn the ligands of Ru, Rh or Ir, and none confirms the model's growth from a chloride, or of a silicide or an aluminide.", "Against the tabulated enthalpies of 26 whole reactions of 12 precursors (halides, carbonyls and RuO₄), for each molecule of precursor, the mean absolute error was 1.57 eV (47% of the mean size) in rev-vdW-DF2, 1.59 (47%) in r²SCAN+rVV10, 1.94 (57%) in optB88-vdW and 1.76 (52%) in RPBE. Every one was too far uphill in every method, so the methods' spread doesn't show this error. VASP repeated three of them in all but RPBE, and was a further 0.05 to 0.36 eV uphill (2% to 13% of the error). In rev-vdW-DF2, 93 differences between them of over 0.3 eV (5.1 on average) were 15% off, and 95% had the right sign. So rev-vdW-DF2 missed our pass mark (0.5 eV and 15%). For 3 that burn two precursors' ligands, the mean absolute error was 5.53 eV (8.9% of the mean size) in rev-vdW-DF2, 4.46 (7.1%) in r²SCAN+rVV10, 5.67 (9.1%) in optB88-vdW and 4.88 (7.8%) in RPBE. So rev-vdW-DF2 missed our pass mark (the same).", "Against 15 barriers of small molecules on Ru, Rh, Ir and NiAl, derived from measurements (three are those of functionals that match molecular beams, one of them RPBE), the mean absolute error was 0.41 eV (46% of the mean size) in rev-vdW-DF2, 0.50 (55%) in r²SCAN+rVV10, 0.35 (39%) in optB88-vdW and 0.16 (18%) in RPBE. On average rev-vdW-DF2 put the 7 from the gas 0.56 eV (77%) too low, the 5 splittings on the surface 0.29 eV (31%) too low and the 3 recombinations 0.28 eV (22%) too high. In rev-vdW-DF2, 29 differences between them of over 0.2 eV (0.87 on average) were 58% off, and 86% had the right sign. So rev-vdW-DF2 missed our pass mark (0.2 eV and 25%, with differences under 50% off and 85% right in sign). RPBE met it. Trends between faces are barely tested. No measured case had a halogen, a precursor or a large ligand, or was on Mo or a silicide.", "Against 9 binding energies of H, O and small molecules on Ru, Rh and Ir, derived from measurements, the mean absolute error was 0.33 eV (29% of the mean size) in rev-vdW-DF2, 0.49 (43%) in r²SCAN+rVV10, 0.33 (29%) in optB88-vdW and 0.29 (25%) in RPBE. In rev-vdW-DF2, all of them were too strong. RPBE's error is mostly that of NH₃ and two alkanes, which it binds too weakly or not at all. In rev-vdW-DF2, 7 differences between them of over 0.2 eV (0.61 on average) were 25% off, and 100% had the right sign. So rev-vdW-DF2 missed our pass mark (0.2 eV and 25%, with differences under 50% off and 85% right in sign). Trends between faces are barely tested. No measured case had a halogen, a precursor or a large ligand, or was on Mo or a compound."], "this_network": {"fragments": 51, "steps": {"with a saddle": 89, "with an estimated top": 3}, "layers": 12}, "how_steps_are_given": "Each functional's list is the reaction energy and the barrier (electronic, in eV), and log10 of the rate constant per second at 200, 300 and 400 °C. All are for the bare face, and count from reactants that lie apart, so crowding changes them. A rate is the constant times each reactant's coverage, and a landing's is for one site at its dose's pressure. The bonds and the prefactor are rev-vdW-DF2's, and the prefactor goes with the electronic barrier at 300 °C. The lists of fastest steps rank only scissions, chosen transfers and desorption, and not additions or most other reverse steps, which may be faster.", "cycle": {"simulation": "rev-vdW-DF2's at 400 °C", "outcome": "no growth of Mo, with solid MoC favoured", "route": "A closed route for one unit of film, which doesn't run at any useful rate. It's pieced together from the commonest steps in any of that simulation's cycles, with a preference for taking up a co-reactant and for ordinary by-products. On balance this route takes up no H2.", "net": {"reaction": "Mo(N(CH3)2)4(g) + 4/7 NH3(g) → Mo(s) + 24/7 HN(CH3)2(g) + 2/7 CH2NH(g) + 6/7 HCN(g)", "electronic energy, and free energy at 200, 300 and 400 °C with each gas at 1 bar, in eV": {"rev-vdW-DF2": [0.72, -1.61, -2.07, -2.53], "r²SCAN+rVV10": [0.85, -1.48, -1.95, -2.41], "optB88-vdW": [0.94, -1.4, -1.86, -2.32], "RPBE": [0.03, -2.3, -2.77, -3.23]}, "agreement": "The functionals agree on the sign at 300 °C, where they differ by up to 0.91 eV, or 42% of its mean size.", "by_other_methods": {"about": "Enthalpy at 298 K, partly from measurement. The gases and the solid's free atoms are in each method, in Gaussians, with rev-vdW-DF2's vibrations. The atoms condense by their elements' measured enthalpies of sublimation (CRC Handbook, 2000), and a compound forms from its elements in rev-vdW-DF2. It has no spin–orbit coupling, whose lowering of a heavy atom would put deposition further downhill. No rate or simulation uses it. Against the tabulated enthalpies of 12 reductions of gaseous halides and oxides by H₂, the mean absolute error was 0.46 eV (20% of the mean size) in ωB97M-V, 0.55 (23%) in ωB97M(2) and 0.35 (15%) in CCSD(T). So ωB97M-V missed our pass mark (0.5 eV and 15%). On the 26 reactions by which the slabs' methods were checked, the mean absolute error was 0.72 eV (21% of the mean size) in ωB97M-V, 0.85 (25%) in ωB97M(2) and 0.32 (9.4%) in CCSD(T). On the 3 that burn ligands, the mean absolute error was 1.68 eV (2.7% of the mean size) in ωB97M-V, 1.68 (2.7%) in ωB97M(2) and 0.32 (2.1%) in CCSD(T) (on the 1 that gave a value). No scored case had Rh or Ir.", "enthalpy_at_25_°C_eV": {"CCSD(T)": -0.29, "ωB97M-V": -0.48, "ωB97M(2)": -0.08}}}, "doses": [{"dose": "Mo(N(CH3)2)4", "sum": "Mo(N(CH3)2)4(g) → Mo(s) + 24/7 HN(CH3)2(g) + 2/7 C2* + 4/7 CN*", "steps": [{"step": "Mo(N(CH3)2)4(g) → Mo(N(CH3)2)4*", "rev-vdW-DF2": [-4.01, 0.0, 3.7, 3.6, 3.6], "r²SCAN+rVV10": [-4.4, 0.0, 3.7, 3.6, 3.6], "optB88-vdW": [-3.98, 0.0, 3.7, 3.6, 3.6], "RPBE": [-0.48, 0.0, -0.5, -1.3, -1.8]}, {"step": "Mo(N(CH3)2)4* → Mo(N(CH3)2)3* + N(CH3)2*", "rev-vdW-DF2": [-1.55, 0.05, 12.4, 12.5, 12.6], "r²SCAN+rVV10": [-1.57, 0.05, 12.4, 12.5, 12.5], "optB88-vdW": [-1.57, 0.04, 12.5, 12.6, 12.6], "RPBE": [-2.1, 0.0, 13.0, 13.1, 13.1], "bonds_at_the_saddle": "Mo–N 2.77 Å", "log10_prefactor": 12.9}, {"step": "Mo(N(CH3)2)3* → Mo(N(CH3)2)2* + N(CH3)2*", "rev-vdW-DF2": [-0.82, 0.54, 7.4, 8.4, 9.0], "r²SCAN+rVV10": [-0.87, 0.54, 7.3, 8.3, 9.0], "optB88-vdW": [-0.78, 0.54, 7.3, 8.3, 9.0], "RPBE": [-0.64, 0.5, 7.8, 8.7, 9.3], "bonds_at_the_saddle": "Mo–N 2.90 Å", "log10_prefactor": 13.1}, {"step": "Mo(N(CH3)2)2* → Mo(CH3NCH2)(N(CH3)2)* + H*", "times": "4/7", "rev-vdW-DF2": [-0.77, 0.82, 5.5, 6.7, 7.5], "r²SCAN+rVV10": [-0.88, 0.84, 5.3, 6.5, 7.4], "optB88-vdW": [-0.64, 0.95, 4.1, 5.6, 6.6], "RPBE": [-0.55, 1.03, 3.3, 4.9, 6.0], "bonds_at_the_saddle": "C–H 1.37 Å", "log10_prefactor": 13.9}, {"step": "Mo(CH3NCH2)(N(CH3)2)* → Mo(N(CH3)2)* + CH3NCH2*", "times": "4/7", "rev-vdW-DF2": [0.54, 0.98, 2.6, 4.5, 5.8], "r²SCAN+rVV10": [0.56, 1.04, 2.1, 4.0, 5.3], "optB88-vdW": [0.53, 0.95, 2.9, 4.7, 6.0], "RPBE": [0.47, 0.94, 3.2, 4.9, 6.1], "bonds_at_the_saddle": "Mo–N 2.92 Å", "log10_prefactor": 13.1}, {"step": "Mo(N(CH3)2)2* → Mo(N(CH3)2)* + N(CH3)2*", "times": "3/7", "rev-vdW-DF2": [0.57, 0.98, 3.0, 4.8, 6.0], "r²SCAN+rVV10": [0.59, 1.0, 2.8, 4.6, 5.9], "optB88-vdW": [0.59, 0.99, 2.9, 4.7, 6.0], "RPBE": [0.6, 1.04, 2.4, 4.3, 5.6], "bonds_at_the_saddle": "Mo–N 2.90 Å", "log10_prefactor": 13.4}, {"step": "CH3NCH2* → CH3NCH* + H*", "times": "4/7", "rev-vdW-DF2": [-0.65, 0.35, 10.7, 11.2, 11.5], "r²SCAN+rVV10": [-0.75, 0.35, 10.7, 11.2, 11.5], "optB88-vdW": [-0.62, 0.38, 10.4, 10.9, 11.3], "RPBE": [-0.59, 0.38, 10.4, 10.9, 11.3], "bonds_at_the_saddle": "C–H 1.55 Å", "log10_prefactor": 14.3}, {"step": "CH3NCH* → CH3N* + CH*", "times": "4/7", "rev-vdW-DF2": [-1.0, 0.79, 5.2, 6.6, 7.6], "r²SCAN+rVV10": [-1.09, 0.85, 4.6, 6.1, 7.2], "optB88-vdW": [-1.04, 0.75, 5.6, 7.0, 7.9], "RPBE": [-1.05, 0.79, 5.2, 6.6, 7.6], "bonds_at_the_saddle": "C–N 1.96 Å", "log10_prefactor": 13.5}, {"step": "CH3N* → CH2N* + H*", "times": "4/7", "rev-vdW-DF2": [-0.17, 0.48, 8.4, 9.0, 9.5], "r²SCAN+rVV10": [-0.22, 0.47, 8.4, 9.0, 9.5], "optB88-vdW": [-0.12, 0.54, 7.6, 8.4, 9.0], "RPBE": [-0.05, 0.58, 7.2, 8.1, 8.7], "bonds_at_the_saddle": "C–H 1.56 Å", "log10_prefactor": 13.2}, {"step": "CH2N* → HCN* + H*", "times": "4/7", "rev-vdW-DF2": [-0.71, 0.38, 10.4, 10.9, 11.2], "r²SCAN+rVV10": [-0.86, 0.31, 11.2, 11.5, 11.8], "optB88-vdW": [-0.62, 0.48, 9.3, 10.0, 10.5], "RPBE": [-0.59, 0.49, 9.3, 9.9, 10.4], "bonds_at_the_saddle": "C–H 1.35 Å", "log10_prefactor": 14.2}, {"step": "HCN* → CN* + H*", "times": "4/7", "rev-vdW-DF2": [-0.12, 1.12, 2.9, 4.8, 6.1], "r²SCAN+rVV10": [-0.18, 1.14, 2.7, 4.6, 5.9], "optB88-vdW": [-0.11, 1.14, 2.7, 4.6, 5.9], "RPBE": [-0.08, 1.16, 2.5, 4.4, 5.8], "bonds_at_the_saddle": "C–H 1.65 Å", "log10_prefactor": 14.6}, {"step": "CH* → C* + H*", "times": "4/7", "rev-vdW-DF2": [-0.01, 1.11, 2.3, 4.2, 5.5], "r²SCAN+rVV10": [-0.03, 1.18, 1.5, 3.5, 4.9], "optB88-vdW": [0.04, 1.17, 1.6, 3.6, 5.0], "RPBE": [0.16, 1.24, 0.9, 3.0, 4.5], "bonds_at_the_saddle": "C–H 1.53 Å", "log10_prefactor": 13.9}, {"step": "Mo(N(CH3)2)* + H* → Mo* + HN(CH3)2*", "note": "Its top is the highest of several saddles.", "rev-vdW-DF2": [0.62, 1.25, 0.4, 2.7, 4.4], "r²SCAN+rVV10": [0.67, 1.32, -0.4, 2.1, 3.8], "optB88-vdW": [0.6, 1.29, 0.0, 2.4, 4.1], "RPBE": [0.41, 1.19, 1.0, 3.2, 4.8], "bonds_at_the_saddle": "Mo–N 2.22 Å, N–H 1.40 Å", "log10_prefactor": 13.7}, {"step": "N(CH3)2* + H* → HN(CH3)2*", "times": "17/7", "rev-vdW-DF2": [0.75, 1.58, -3.5, -0.5, 1.6], "r²SCAN+rVV10": [0.82, 1.67, -4.5, -1.4, 0.8], "optB88-vdW": [0.72, 1.6, -3.8, -0.8, 1.4], "RPBE": [0.48, 1.53, -3.0, -0.1, 1.9], "bonds_at_the_saddle": "N–H 1.37 Å", "log10_prefactor": 13.3}, {"step": "HN(CH3)2* → HN(CH3)2(g)", "times": "24/7", "rev-vdW-DF2": [1.31, 1.31, 3.7, 6.0, 7.5], "r²SCAN+rVV10": [1.44, 1.44, 2.3, 4.8, 6.5], "optB88-vdW": [1.35, 1.35, 3.3, 5.6, 7.2], "RPBE": [0.48, 0.48, 12.6, 13.1, 13.1], "log10_prefactor": 17.5}, {"step": "2 C* → C2*", "times": "2/7", "rev-vdW-DF2": [-0.13, 1.65, -4.3, -1.3, 0.9], "r²SCAN+rVV10": [-0.1, 1.72, -5.0, -1.9, 0.4], "optB88-vdW": [-0.21, 1.57, -3.5, -0.6, 1.4], "RPBE": [-0.35, 1.39, -1.5, 1.1, 2.8], "bonds_at_the_saddle": "C–C 2.06 Å", "log10_prefactor": 13.2}, {"step": "Mo* → Mo(s)", "reaction_energy_eV": {"rev-vdW-DF2": -1.12, "r²SCAN+rVV10": -1.18, "optB88-vdW": -1.03, "RPBE": -0.99}}]}, {"dose": "NH3", "sum": "4/7 NH3(g) → 6/7 H2(g) + 4/7 N*", "steps": [{"step": "NH3(g) → NH3*", "times": "4/7", "rev-vdW-DF2": [-1.12, 0.0, 5.3, 5.2, 5.2], "r²SCAN+rVV10": [-1.21, 0.0, 5.3, 5.2, 5.2], "optB88-vdW": [-1.12, 0.0, 5.3, 5.2, 5.2], "RPBE": [-0.67, 0.0, 5.3, 5.2, 5.2]}, {"step": "NH3* + N* → NH2* + NH*", "times": "4/7", "rev-vdW-DF2": [-0.63, 0.58, 7.3, 8.1, 8.7], "r²SCAN+rVV10": [-0.65, 0.62, 7.0, 7.8, 8.4], "optB88-vdW": [-0.62, 0.6, 7.1, 7.9, 8.5], "RPBE": [-0.45, 0.7, 6.1, 7.1, 7.8], "bonds_at_the_saddle": "N–H 1.22 Å, N–H 1.45 Å", "log10_prefactor": 13.2}, {"step": "NH2* → NH* + H*", "times": "4/7", "rev-vdW-DF2": [-0.92, 0.52, 9.3, 10.0, 10.5], "r²SCAN+rVV10": [-1.03, 0.5, 9.5, 10.1, 10.6], "optB88-vdW": [-0.89, 0.59, 8.5, 9.3, 9.9], "RPBE": [-0.81, 0.62, 8.2, 9.1, 9.7], "bonds_at_the_saddle": "N–H 1.27 Å", "log10_prefactor": 14.5}, {"step": "NH* → H* + N*", "times": "8/7", "rev-vdW-DF2": [-0.2, 1.16, 2.6, 4.5, 5.9], "r²SCAN+rVV10": [-0.25, 1.21, 2.1, 4.1, 5.5], "optB88-vdW": [-0.2, 1.22, 2.0, 4.0, 5.4], "RPBE": [-0.2, 1.19, 2.4, 4.3, 5.7], "bonds_at_the_saddle": "N–H 1.30 Å", "log10_prefactor": 14.8}, {"step": "2 H* → H2*, with no saddle by assumption", "times": "6/7", "note": "Many starts of H2* fell apart as they relaxed on the learned potential PET-MAD, so the simulation lets it split and rejoin with no saddle, beside any path that has one. DFT didn't test that.", "reaction_energy_eV": {"rev-vdW-DF2": 1.01, "r²SCAN+rVV10": 1.13, "optB88-vdW": 0.99, "RPBE": 0.95}}, {"step": "H2* → H2(g)", "times": "6/7", "rev-vdW-DF2": [0.4, 0.4, 10.5, 11.1, 11.6], "r²SCAN+rVV10": [0.49, 0.49, 9.5, 10.3, 10.9], "optB88-vdW": [0.35, 0.35, 11.0, 11.6, 11.9], "RPBE": [0.21, 0.21, 12.6, 12.8, 13.0], "log10_prefactor": 14.7}]}, {"dose": "H2", "sum": "6/7 H2(g) + 2/7 C2* + 4/7 CN* + 4/7 N* → 2/7 CH2NH(g) + 6/7 HCN(g)", "steps": [{"step": "H2(g) → H2*", "times": "6/7", "rev-vdW-DF2": [-0.4, 0.0, 5.8, 5.7, 5.7], "r²SCAN+rVV10": [-0.49, 0.0, 5.8, 5.7, 5.7], "optB88-vdW": [-0.35, 0.0, 5.8, 5.7, 5.7], "RPBE": [-0.21, 0.0, 5.8, 5.7, 5.7]}, {"step": "H2* → 2 H*, with no saddle by assumption", "times": "6/7", "note": "Many starts of H2* fell apart as they relaxed on the learned potential PET-MAD, so the simulation lets it split and rejoin with no saddle, beside any path that has one. DFT didn't test that.", "reaction_energy_eV": {"rev-vdW-DF2": -1.01, "r²SCAN+rVV10": -1.13, "optB88-vdW": -0.99, "RPBE": -0.95}}, {"step": "CN* + H* → HCN*", "times": "4/7", "rev-vdW-DF2": [0.12, 1.24, 0.5, 2.8, 4.4], "r²SCAN+rVV10": [0.18, 1.32, -0.4, 2.1, 3.8], "optB88-vdW": [0.11, 1.25, 0.4, 2.7, 4.3], "RPBE": [0.08, 1.24, 0.5, 2.8, 4.4], "bonds_at_the_saddle": "C–H 1.65 Å", "log10_prefactor": 13.7}, {"step": "C2* + H* → CHC*", "times": "2/7", "rev-vdW-DF2": [0.15, 1.15, 1.3, 3.4, 4.9], "r²SCAN+rVV10": [0.21, 1.24, 0.4, 2.6, 4.2], "optB88-vdW": [0.14, 1.19, 0.9, 3.0, 4.6], "RPBE": [0.1, 1.15, 1.3, 3.4, 4.9], "bonds_at_the_saddle": "C–H 1.39 Å", "log10_prefactor": 13.5}, {"step": "CHC* + H* → C2H2*", "times": "2/7", "rev-vdW-DF2": [0.03, 1.1, 2.0, 4.1, 5.5], "r²SCAN+rVV10": [0.08, 1.2, 1.0, 3.2, 4.8], "optB88-vdW": [0.01, 1.11, 1.9, 4.0, 5.4], "RPBE": [-0.01, 1.1, 2.0, 4.1, 5.5], "bonds_at_the_saddle": "C–H 1.69 Å", "log10_prefactor": 13.8}, {"step": "C2H2* → 2 CH*", "times": "2/7", "rev-vdW-DF2": [-0.02, 1.07, 2.5, 4.4, 5.8], "r²SCAN+rVV10": [-0.13, 1.07, 2.5, 4.4, 5.8], "optB88-vdW": [-0.04, 1.06, 2.6, 4.5, 5.8], "RPBE": [-0.05, 1.07, 2.5, 4.4, 5.8], "bonds_at_the_saddle": "C–C 2.02 Å", "log10_prefactor": 13.8}, {"step": "CH* + N* → HCN*", "times": "4/7", "rev-vdW-DF2": [0.62, 1.64, -4.7, -1.6, 0.6], "r²SCAN+rVV10": [0.73, 1.78, -6.2, -2.9, -0.5], "optB88-vdW": [0.67, 1.66, -4.9, -1.8, 0.4], "RPBE": [0.67, 1.67, -5.0, -1.9, 0.3], "bonds_at_the_saddle": "C–N 1.87 Å", "log10_prefactor": 12.8}, {"step": "HCN* + H* → CHNH*", "times": "2/7", "rev-vdW-DF2": [0.67, 1.74, -4.8, -1.6, 0.6], "r²SCAN+rVV10": [0.73, 1.86, -6.0, -2.6, -0.2], "optB88-vdW": [0.66, 1.77, -5.1, -1.9, 0.4], "RPBE": [0.64, 1.72, -4.6, -1.5, 0.8], "bonds_at_the_saddle": "N–H 1.30 Å", "log10_prefactor": 13.7}, {"step": "CHNH* + H* → CH2NH*", "times": "2/7", "rev-vdW-DF2": [0.63, 1.01, 2.6, 4.5, 5.8], "r²SCAN+rVV10": [0.72, 1.09, 1.7, 3.7, 5.2], "optB88-vdW": [0.6, 1.01, 2.6, 4.5, 5.8], "RPBE": [0.58, 0.99, 2.8, 4.6, 5.9], "bonds_at_the_saddle": "C–H 1.50 Å", "log10_prefactor": 13.3}, {"step": "CH2NH* → CH2NH(g)", "times": "2/7", "rev-vdW-DF2": [2.66, 2.66, -10.5, -5.6, -2.2], "r²SCAN+rVV10": [2.92, 2.92, -13.2, -7.9, -4.1], "optB88-vdW": [2.56, 2.56, -9.4, -4.7, -1.4], "RPBE": [1.77, 1.77, -1.0, 2.3, 4.5], "log10_prefactor": 17.8}, {"step": "HCN* → HCN(g)", "times": "6/7", "rev-vdW-DF2": [3.36, 3.36, -18.3, -12.1, -7.8], "r²SCAN+rVV10": [3.65, 3.65, -21.4, -14.7, -10.0], "optB88-vdW": [3.23, 3.23, -16.9, -11.0, -6.8], "RPBE": [2.58, 2.58, -9.9, -5.2, -1.9], "log10_prefactor": 17.4}]}]}, "competing_reactions": {"fastest_steps_of_each_reactant_and_ligand": {"Mo(N(CH3)2)4*": [{"step": "Mo(N(CH3)2)4* → Mo(N(CH3)2)3* + N(CH3)2*", "values": "as above"}, {"step": "Mo(N(CH3)2)4* → Mo(CH3NCH2)(N(CH3)2)3* + H*", "rev-vdW-DF2": [-1.2, 0.39, 10.0, 10.6, 10.9], "r²SCAN+rVV10": [-1.3, 0.44, 9.6, 10.2, 10.6], "optB88-vdW": [-1.07, 0.45, 9.4, 10.0, 10.5], "RPBE": [-1.12, 0.21, 11.9, 12.1, 12.3], "bonds_at_the_saddle": "C–H 1.51 Å", "log10_prefactor": 14.0}, {"step": "Mo(N(CH3)2)4* + H* → Mo(N(CH3)2)3* + HN(CH3)2*", "rev-vdW-DF2": [-0.8, 1.39, -1.6, 1.0, 2.8], "r²SCAN+rVV10": [-0.75, 1.47, -2.4, 0.3, 2.2], "optB88-vdW": [-0.86, 1.42, -2.0, 0.6, 2.5], "RPBE": [-1.62, 1.33, -1.0, 1.5, 3.2], "bonds_at_the_saddle": "Mo–N 2.28 Å, N–H 1.35 Å", "log10_prefactor": 13.2}, {"step": "Mo(N(CH3)2)4* → Mo(N(CH3)2)4(g)", "rev-vdW-DF2": [4.01, 4.01, -20.4, -13.1, -7.9], "r²SCAN+rVV10": [4.4, 4.4, -24.6, -16.5, -10.9], "optB88-vdW": [3.98, 3.98, -20.1, -12.8, -7.7], "RPBE": [0.48, 0.48, 13.0, 13.1, 13.1], "log10_prefactor": 22.2}], "NH3*": [{"step": "NH3* + N* → NH2* + NH*", "values": "as above"}, {"step": "NH3* → NH2* + H*", "rev-vdW-DF2": [-0.83, 0.76, 5.8, 6.9, 7.7], "r²SCAN+rVV10": [-0.9, 0.78, 5.7, 6.8, 7.6], "optB88-vdW": [-0.82, 0.82, 5.2, 6.4, 7.3], "RPBE": [-0.65, 0.92, 4.1, 5.5, 6.5], "bonds_at_the_saddle": "N–H 1.33 Å", "log10_prefactor": 13.6}, {"step": "N(CH3)2* + NH3* → HN(CH3)2* + NH2*", "rev-vdW-DF2": [-0.08, 0.8, 5.0, 6.3, 7.2], "r²SCAN+rVV10": [-0.08, 0.85, 4.5, 5.8, 6.8], "optB88-vdW": [-0.1, 0.78, 5.2, 6.4, 7.3], "RPBE": [-0.17, 0.73, 5.7, 6.9, 7.7], "bonds_at_the_saddle": "N–H 1.29 Å, N–H 1.31 Å", "log10_prefactor": 13.3}, {"step": "NH3* → NH3(g)", "rev-vdW-DF2": [1.12, 1.12, 4.3, 6.2, 7.5], "r²SCAN+rVV10": [1.21, 1.21, 3.3, 5.4, 6.8], "optB88-vdW": [1.12, 1.12, 4.3, 6.2, 7.4], "RPBE": [0.67, 0.67, 9.1, 10.2, 10.8], "log10_prefactor": 16.0}], "H2*": [{"step": "H2* → 2 H*", "rev-vdW-DF2": [-1.01, 0.07, 12.9, 12.9, 13.0], "r²SCAN+rVV10": [-1.13, 0.05, 13.0, 13.1, 13.1], "optB88-vdW": [-0.99, 0.09, 12.7, 12.8, 12.8], "RPBE": [-0.95, 0.07, 12.9, 12.9, 12.9], "bonds_at_the_saddle": "H–H 1.02 Å", "log10_prefactor": 13.5}, {"step": "H2* → H2(g)", "values": "as above"}], "N(CH3)2*": [{"step": "N(CH3)2* → CH3NCH2* + H*", "rev-vdW-DF2": [-0.8, 0.67, 7.1, 8.1, 8.8], "r²SCAN+rVV10": [-0.91, 0.65, 7.3, 8.3, 8.9], "optB88-vdW": [-0.7, 0.78, 5.9, 7.1, 8.0], "RPBE": [-0.68, 0.76, 6.1, 7.3, 8.1], "bonds_at_the_saddle": "C–H 1.40 Å", "log10_prefactor": 14.0}, {"step": "N(CH3)2* + NH3* → HN(CH3)2* + NH2*", "values": "as above"}]}, "the_precursor_alone": {"about": "One dose and purge of the precursor on the clean face at 400 °C, in rev-vdW-DF2's simulation.", "gases_given_off_less_taken_up_per_nm2": {"H2(g)": 12, "Mo(N(CH3)2)4(g)": -1.0, "N2(g)": 0.11}, "left_on_each_nm2": {"N*": 3.9, "C2*": 3.8, "C*": 0.65}, "one_of_its_routes": "Mo(N(CH3)2)4(g) → Mo(s) + 12 H2(g) + 4 C2* + 4 N*", "steps": [{"step": "Mo(N(CH3)2)4(g) → Mo(N(CH3)2)4*", "values": "as above"}, {"step": "Mo(N(CH3)2)4* → Mo(N(CH3)2)3* + N(CH3)2*", "values": "as above"}, {"step": "Mo(N(CH3)2)3* → Mo(N(CH3)2)2* + N(CH3)2*", "values": "as above"}, {"step": "Mo(N(CH3)2)2* → Mo(CH3NCH2)(N(CH3)2)* + H*", "values": "as above"}, {"step": "Mo(CH3NCH2)(N(CH3)2)* → Mo(N(CH3)2)* + CH3NCH2*", "values": "as above"}, {"step": "Mo(N(CH3)2)* → Mo* + N(CH3)2*", "rev-vdW-DF2": [-0.13, 0.48, 7.9, 8.7, 9.4], "r²SCAN+rVV10": [-0.15, 0.46, 8.1, 9.0, 9.5], "optB88-vdW": [-0.12, 0.48, 7.9, 8.7, 9.3], "RPBE": [-0.07, 0.55, 7.1, 8.1, 8.8], "bonds_at_the_saddle": "Mo–N 2.54 Å", "log10_prefactor": 13.0}, {"step": "N(CH3)2* → CH3NCH2* + H*", "times": "3", "values": "as above"}, {"step": "CH3NCH2* → CH3NCH* + H*", "times": "4", "values": "as above"}, {"step": "CH3NCH* → CH3N* + CH*", "times": "4", "values": "as above"}, {"step": "CH3N* → CH2N* + H*", "times": "4", "values": "as above"}, {"step": "CH2N* → HCN* + H*", "times": "4", "values": "as above"}, {"step": "HCN* → CN* + H*", "times": "4", "values": "as above"}, {"step": "CN* → C* + N*", "times": "4", "rev-vdW-DF2": [-0.51, 1.45, -1.8, 0.8, 2.7], "r²SCAN+rVV10": [-0.58, 1.51, -2.5, 0.3, 2.2], "optB88-vdW": [-0.52, 1.43, -1.6, 1.0, 2.8], "RPBE": [-0.43, 1.41, -1.4, 1.2, 3.0], "bonds_at_the_saddle": "C–N 1.88 Å", "log10_prefactor": 13.6}, {"step": "CH* → C* + H*", "times": "4", "values": "as above"}, {"step": "2 C* → C2*", "times": "4", "values": "as above"}, {"step": "2 H* → H2*, with no saddle by assumption", "times": "12", "values": "as above"}, {"step": "H2* → H2(g)", "times": "12", "values": "as above"}, {"step": "Mo* → Mo(s)", "values": "as above"}]}, "by_thermodynamics": {"about": "Each reactant's most favourable overall reaction by itself or with the film, whatever its rate, among the calculated solids and this network's gases, by rev-vdW-DF2's free energy at 300 °C.", "Mo(N(CH3)2)4": {"reaction": "23 Mo(s) + Mo(N(CH3)2)4(g) → 8 Mo2C(s) + 4 Mo2N(s) + 12 H2(g)", "electronic energy, and free energy at 200, 300 and 400 °C with each gas at 1 bar, in eV": {"rev-vdW-DF2": [-6.61, -15.47, -16.73, -18.03], "r²SCAN+rVV10": [-4.98, -13.84, -15.09, -16.4], "optB88-vdW": [-6.14, -14.99, -16.25, -17.55], "RPBE": [-2.38, -11.24, -12.49, -13.79]}, "agreement": "The functionals agree on the sign at 300 °C, where they differ by up to 4.24 eV, or 28% of its mean size."}, "NH3": {"reaction": "2 Mo(s) + NH3(g) → Mo2N(s) + 3/2 H2(g)", "electronic energy, and free energy at 200, 300 and 400 °C with each gas at 1 bar, in eV": {"rev-vdW-DF2": [-0.29, -0.78, -0.82, -0.86], "r²SCAN+rVV10": [-0.12, -0.61, -0.64, -0.69], "optB88-vdW": [-0.35, -0.84, -0.88, -0.92], "RPBE": [0.37, -0.12, -0.16, -0.2]}, "agreement": "The functionals agree on the sign at 300 °C, where they differ by up to 0.72 eV, or 115% of its mean size."}, "H2": "none"}, "decomposition_in_the_gas": {"method": "Single points in Gaussian bases in our DFT code, on PBE0-D3(BJ) structures, for the single steps that a search with the learned potential OrbMol-v2 found likeliest. Saddles have transition-state theory's rates, and bonds that break without one a ceiling, from rejoining at every collision. The rates are for 10 Pa of the vapour in 100 Pa of N2, and are forward ones alone, so less is lost where the products rejoin. Surfaces, chains and routes of several steps aren't counted, and can be far faster. Against 5 measured rates of silanes' and aluminium alkyls' eliminations at high pressure, the rates were off by a mean factor of 18.1 in ωB97M-V, 19.8 in PBE0-D3(BJ) and 86.0 in r²SCAN-D4. As free-energy barriers, in ωB97M-V, 8 differences between them of over 0.2 eV (0.68 on average) were 29% off, and 100% had the right sign. So ωB97M-V missed our pass mark (tenfold, with differences under 50% off and 85% right in sign). No transition metal's rate was checked, nor the slowing at low pressure. These rates aren't in the simulation.", "Mo(N(CH3)2)4": {"fastest_at_400_°C": "Mo(N(CH3)2)4 → Mo(N(CH3)2)3(CH3N) + CH3", "log10 of a ceiling on the calculated channels' forward rate per second at 200, 300 and 400 °C": {"ωB97M-V": [-1.0, 2.5, 5.1], "PBE0-D3(BJ)": [0.7, 4.1, 6.2], "r²SCAN-D4": [4.8, 6.6, 6.8], "ωB97M(2)": [0.7, 4.1, 6.2]}}, "NH3": {"fastest_at_400_°C": "NH3 → NH2 + H", "log10 of a ceiling on the calculated channels' forward rate per second at 200, 300 and 400 °C": {"ωB97M-V": [-38.2, -29.6, -23.6], "PBE0-D3(BJ)": [-36.8, -28.6, -22.7], "r²SCAN-D4": [-36.3, -28.1, -22.3], "ωB97M(2)": [-38.4, -29.8, -23.8], "CCSD(T)": [-37.9, -29.4, -23.5]}}, "H2": {"fastest_at_400_°C": "H2 → 2 H", "log10 of a ceiling on the calculated channels' forward rate per second at 200, 300 and 400 °C": {"ωB97M-V": [-39.8, -31.6, -25.8], "PBE0-D3(BJ)": [-38.0, -30.1, -24.5], "r²SCAN-D4": [-39.4, -31.3, -25.6], "ωB97M(2)": [-39.8, -31.6, -25.8], "CCSD(T)": [-40.2, -31.9, -26.1]}}}}, "simulated_growth": {"about": "Simulated every 25 °C. Growth is the metal's atoms a nm² in the last cycle, and counts from 0.15. It's unlimited, as in chemical vapour deposition, if it's over 30 or if a dose of the precursor by itself still deposits over a quarter as much after 200 to 1,900 s of it, on the shared steps, which lack any traps or routes that this cycle's add. That deposit may then still be changing, by tenfold or more. What one reactant deposits otherwise is named at about that share, and etching is a net loss of the metal. Such rates assume an endless supply of gas. Self-limited growth needn't be saturated, since the cycle may clear the residues that stop a reactant by itself. A window is where growth is self-limited, the metal's share of the deposit is within 9 at.% of the film's, the precursor doesn't go on depositing with its residues, and no foreign solid is named. One is named only if it's favoured at the end of every dose (in unlimited growth, of the precursor's), among the elements and the incomplete set of compounds, nearly all binary, that were calculated. The face also has to hold over one atom a nm² of each of its foreign elements, even if only in whole ligands, so a solid may be favoured within a window too. Of several, the one that gains most for each of its atoms is named, though another may be more stable. All four functionals put every checked deposition from a halide, a carbonyl or RuO4 too far uphill, by about half of its enthalpy's mean size, so a lack of growth, or etching, may be false even where they agree.", "doubt": "The precursor's carbon has no sink in the model's main runs, so any that stays shuts the face, and limits the growth by assumption. A lack of deposition by the precursor alone, or a window's upper end, is therefore no sign that it's stable. In the other limit, if its carbon can also become graphite with no barrier, which may be too easy, the precursor alone first goes on depositing at 525 °C in rev-vdW-DF2. Only bare C atoms and chains become graphite, so any other fragments can jam the face, and delay that by over 100 K. Near or below the simulated amounts of CN*, DFT's layers rebuild the face or react, so their saturation is unsure, and a real face may go on reacting.", "rev-vdW-DF2": {"outcomes": {"50 to 75 °C": "no growth of Mo, with solid C favoured", "100 to 300 °C": "no growth of Mo, with solid MoC favoured", "325 °C": "no growth of Mo, with solid MoN favoured", "350 to 650 °C": "no growth of Mo, with solid MoC favoured"}, "°C": [100, 150, 200, 250, 300, 350, 400], "Mo in a cycle": [0, 0, 0, 0, 0, 0.01, 0.13], "Mo from the precursor alone, with no sink for its carbon": [0, 0, 0, 0, 0, 0, 0], "Mo from the precursor alone, if its residues can form solids, and its carbon graphite, with no barrier": [0.0064, 0, 0, 0, 0, 0, 0], "C left in broken ligands by its first dose": [9.6, 9.5, 8.9, 8.9, 8.8, 8.6, 8.3], "at_400_°C_where_the_cycles_give_no_growth": {"left_on_each_nm2": {"N*": 8.1, "C2*": 4.3, "C*": 1.5, "CN*": 1.1}, "most_limiting_step": "HCN* → HCN(g), in the dose and purge of H2. Its barrier on the bare face is 3.36 eV. Made ten times faster both ways, it raises the growth a few cycles later from 0.13 to 0.22, the most of 20 tried that pile up no residue. Over the last 20 of 200 more cycles the mean growth is 0.21 with that haste, and 0.13 without."}}, "r²SCAN+rVV10": {"outcomes": {"50 °C": "no growth of Mo, with solid MoC favoured", "75 °C": "no growth of Mo, with solid C favoured", "100 to 325 °C": "no growth of Mo, with solid MoC favoured", "350 to 425 °C": "no growth of Mo, with solid MoN favoured", "450 to 650 °C": "no growth of Mo, with solid MoC favoured"}, "°C": [100, 150, 200, 250, 300, 350, 400], "Mo in a cycle": [0, 0, 0, 0, 0, 0, 0], "Mo from the precursor alone, with no sink for its carbon": [0, 0, 0, 0, 0, 0, 0], "Mo from the precursor alone, if its residues can form solids, and its carbon graphite, with no barrier": [0, 0, 0, 0, 0, 0, 0], "C left in broken ligands by its first dose": [8.2, 11, 9.1, 8.9, 8.9, 8.8, 8.7], "at_400_°C_where_the_cycles_give_no_growth": {"left_on_each_nm2": {"N*": 9.9, "CN*": 7.1}, "most_limiting_step": "HCN* → HCN(g), in the dose and purge of H2. Its barrier on the bare face is 3.65 eV. Made ten times faster both ways, it raises the growth a few cycles later from 0.0043 to 0.0085, the most of 27 tried that pile up no residue. Over the last 20 of 200 more cycles the mean growth is 0.0085 with that haste, and 0.0043 without."}}, "optB88-vdW": {"outcomes": {"50 to 100 °C": "no growth of Mo, with solid C favoured", "125 to 150 °C": "no growth of Mo, with solid MoC favoured", "175 to 300 °C": "no growth of Mo, with solid C favoured", "325 to 625 °C": "no growth of Mo, with solid MoC favoured", "650 °C": "self-limited growth, with solid MoC favoured"}, "°C": [100, 150, 200, 250, 300, 350, 400], "Mo in a cycle": [0, 0, 0, 0.0095, 0.055, 0.12, 0.13], "Mo from the precursor alone, with no sink for its carbon": [0, 0, 0, 0, 0, 0, 0], "Mo from the precursor alone, if its residues can form solids, and its carbon graphite, with no barrier": [0.027, 0, 0, 0, 0, 0, 0], "C left in broken ligands by its first dose": [10, 9.2, 8.9, 8.9, 8.8, 8.6, 8.1], "at_400_°C_where_the_cycles_give_no_growth": {"left_on_each_nm2": {"N*": 8.0, "C2*": 5.1, "C*": 1.9}, "most_limiting_step": "NH3* + N* → NH2* + NH*, in the dose and purge of NH3. Its barrier on the bare face is 0.60 eV. Made ten times faster both ways, it raises the growth a few cycles later from 0.13 to 0.26, the most of 22 tried that pile up no residue. Over the last 20 of 200 more cycles the mean growth is 0.27 with that haste, and 0.13 without."}}, "RPBE": {"outcomes": {"50 to 650 °C": "no growth of Mo, with solid Mo2C favoured"}, "°C": [100, 150, 200, 250, 300, 350, 400], "Mo in a cycle": [0, 0, 0, 0, 0, 0, 0], "Mo from the precursor alone, with no sink for its carbon": [0, 0, 0, 0, 0, 0, 0], "Mo from the precursor alone, if its residues can form solids, and its carbon graphite, with no barrier": [0, 0, 0, 0, 0, 0, 0], "C left in broken ligands by its first dose": [2.9, 2.5, 2.5, 2.6, 2.0, 1.5, 1.1], "at_400_°C_where_the_cycles_give_no_growth": {"left_on_each_nm2": {"N*": 7.7, "CN*": 1.4, "C2*": 0.65, "C*": 0.2}, "most_limiting_step": "HCN* → HCN(g), in the dose and purge of H2. Its barrier on the bare face is 2.58 eV. Made ten times faster both ways, it raises the growth a few cycles later from 0.0015 to 0.0085, the most of 19 tried that pile up no residue. Over the last 20 of 200 more cycles the mean growth is 0.0084 with that haste, and 0.0016 without."}}, "rev-vdW-DF2, if every adsorbate crowds every other": {"50 to 75 °C": "no growth of Mo, with solid MoC favoured", "100 to 150 °C": "no growth of Mo, with solid C favoured", "175 °C": "no growth of Mo, with solid MoC favoured", "200 to 300 °C": "no growth of Mo, with solid C favoured", "325 to 400 °C": "no growth of Mo, with solid MoN favoured", "425 °C": "no growth of Mo, with solid Mo2N favoured", "450 to 475 °C": "no growth of Mo", "500 to 525 °C": "no growth of Mo, with solid MoC favoured", "550 to 650 °C": "self-limited growth, with solid MoC favoured"}}, "one_simulated_cycle": {"about": "Cycle 97 of rev-vdW-DF2's simulation at 400 °C, on each nm². Only the largest amounts are given.", "doses": [{"dose": "Mo(N(CH3)2)4", "gases_given_off_less_taken_up": {"H2(g)": 1.6, "Mo(N(CH3)2)4(g)": -0.13, "N2(g)": 0.095}, "left_after_its_purge": {"N*": 8.2, "C2*": 4.9, "CN*": 1.4, "C*": 1.2}}, {"dose": "NH3", "gases_given_off_less_taken_up": {"H2(g)": 2.9, "NH3(g)": -1.9, "N2(g)": 0.54, "HCN(g)": 0.042}, "left_after_its_purge": {"N*": 8.7, "C2*": 4.8, "CN*": 1.7, "C*": 0.95}}, {"dose": "H2", "gases_given_off_less_taken_up": {"HCN(g)": 0.98, "H2(g)": -0.52, "N2(g)": 0.072, "C2H4(g)": 0.015}, "left_after_its_purge": {"N*": 8.1, "C2*": 4.3, "C*": 1.5, "CN*": 1.1}}]}, "simulated_window_up_to_400_°C": {"rev-vdW-DF2": "none", "r²SCAN+rVV10": "none", "optB88-vdW": "none", "RPBE": "none", "agreement": "No functional has one.", "rev-vdW-DF2, if every adsorbate crowds every other": "none"}}